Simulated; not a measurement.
{"formula": "SrCaTi2O6", "space_group": "Pmc2_1", "property": "point defect", "of": {"defect": "O vacancy", "site": ["O", "2b", 0.5, 0.3168, 0.4894]}, "method": {"name": "HSE06 supercell at one k-point, with the atoms held where r²SCAN left them after a search in PBEsol, and corrected for its size", "program": "VASP 6.6.1, with our DFT code for the band gap and the permittivities, and pydefect 0.10.1 for the correction", "known_error": "Seven anion vacancies' levels were 0.5 eV from measured ones on average."}, "notes": ["A shallow level's depth isn't the hybrid's own, since the model takes its mass and permittivity from the study in r²SCAN. In such a compound of Ti, HSE06's gap may be too wide as well as too narrow, and the levels' depths err with it.", "The remaining notes are on the crystal's structure and ground state.", "The gap in r²SCAN is typically 20 to 30% too narrow, by our tests."], "caution": "Some of these results are doubtful; see the notes after them.", "values": {"host_band_gap_eV": 3.88, "stable_charges": [2, 1, 0], "further_charges_may_be_stable": true, "transition_levels": [{"charges": "+2/+1", "above_valence_band_eV": 3.88, "below_conduction_band_eV": 0.0, "kind": "shallow donor"}, {"charges": "+1/0", "above_valence_band_eV": 3.88, "below_conduction_band_eV": 0.0, "kind": "shallow donor"}]}, "structure": {"cell": {"a": 7.712, "b": 5.474, "c": 5.499}, "sites": [["Sr", "2a", 0, 0.2512, 0], ["Ca", "2b", 0.5, 0.2449, 0.0496], ["Ti", "4c", 0.255, 0.2541, 0.5239], ["O", "2a", 0, 0.2049, 0.5101], ["O", "2b", 0.5, 0.3168, 0.4894], ["O", "4c", 0.2286, 0.4738, 0.2286], ["O", "4c", 0.287, 0.0289, 0.783]], "relaxed_in": "r²SCAN", "starting_structure": "a calculated one from the Alexandria database"}, "ground_state": {"method": "r²SCAN", "program": "our DFT code", "energy_above_hull_meV_per_atom": 13, "magnetic_order": "none"}, "notes_on_the_results": {"notes": ["Charges from +2 to 0 were calculated, in a supercell of 80 atoms whose images lie 10.9 Å apart. There, at one mean-value k-point, away from Γ, VASP relaxed eight defect structures with PBEsol, and then, with r²SCAN, the best at each charge that the defect held. A relaxation stops, often at its first step in the second functional, once it is predicted to gain under 4 meV more in the first or 8 meV in the second, and that gain is counted. One that runs out of steps may have up to 50 meV left. The size correction (after Kumagai and Oba) uses a static permittivity of 70 to over 200 by axis. Of three sites it is on the one that is lowest at a charge of +2, by 0.08 and 0.43 eV in PBEsol. Its other charges were started only there, and on another site its levels may differ. Of the four sites that O has, only three were calculated.", "VASP then ran HSE06 on two of the defect's structures and on the perfect cell, with the atoms held. Those are the states that were stable in r²SCAN or might become so, and the hybrid hasn't tested any other charge. The valence-band top is the perfect cell's highest level, moved by r²SCAN's step from its k-point to the true top, and the gap of 3.9 eV is HSE06's by our DFT code.", "As the Fermi level rises through the gap, the defect's charge goes from +2 to +1, then 0. (+2/+1) is shallow: no deeper state of its electron was found, and a hydrogen-like model with a calculated band mass of 0.88 free-electron masses binds it by under 0.01 eV. (+1/0) is shallow: no deeper state of its electron was found, and a hydrogen-like model with a calculated band mass of 0.88 free-electron masses binds it by under 0.01 eV. No negative state was found to be stable in the gap.", "Counting from the valence-band top, the study from r²SCAN's energies, in the same gap, has (+2/+1) shallow, under 0.01 eV from the conduction-band bottom by a hydrogen-like model; (+1/0) shallow, under 0.01 eV from the conduction-band bottom by a hydrogen-like model.", "At a charge of +2, its 2 nearest Ti (at first 1.93 Å away) move about 0.15 Å outwards.", "In HSE06 some of the charge is in a band at a charge of +1, so that state is left out.", "No run was made at a negative charge, since the search stops where PBEsol shows no level of the defect's own for more electrons, so such a state isn't ruled out.", "These further numbers aren't settled. A state at a charge of +1 isn't counted, since some of the charge is in a band. If it is counted, then by HSE06's own states, at +2 and +1, (+2/+1) lies 0.05 eV inside the conduction band. The energy of so spread an electron depends on the cell. At its one k-point, the perfect crystal's lowest empty level lies 0.21 eV above the conduction-band bottom, and the electron gains up to 0.14 eV by exchange with itself."]}, "run_times": {"this_property": ["Our DFT code, r²SCAN single point (20 atoms, 36 k-points): 14 s on 4 vCPUs (Intel Xeon).", "Our DFT code, HSE06 single point with band energies (20 atoms, 54 k-points, bands at 1 k-point): 71 s on 16 vCPUs (Intel Xeon).", "Our DFT code, r²SCAN single point with band energies (20 atoms, 96 k-points, bands at 4 k-points): 16 s on 4 vCPUs (Intel Xeon).", "Our DFT code, r²SCAN DFPT Γ-point phonons, permittivity and Born charges with their ground state (20 atoms, 72 k-points, further k-points of its own for the field's response): 68 s on 16 vCPUs (AMD EPYC).", "Our DFT code, r²SCAN DFPT Γ-point phonons with their ground state (20 atoms, 240 k-points): 2.2 min on 16 vCPUs (AMD EPYC).", "pydefect, finite-size charge corrections, 11 runs: 2 to 3 s each on 4 vCPUs, summing to 28 s.", "Its runs, timed or not, include those on the perfect crystal, and the semilocal search for the defect's structures."]}}